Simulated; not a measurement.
{"material": "ZrNi₂Ga on AlN(0001)", "family": "contacts to nitride semiconductors", "design": {"semiconductor": "AlN", "face": "(0001)", "contact": "ZrNi2Ga"}, "name": "ZrNi₂Ga on AlN(0001)", "semiconductor": "AlN", "semiconductor_face": "(0001)", "contact": "ZrNi2Ga", "contact_structure": "relaxed from COD 1522464", "contact_space_group": "Fm-3m", "spin": "none, so any magnetic order is left out", "terminating_element": null, "segregated_element": null, "method": "Periodic cells of alternating semiconductor and contact, each with two interfaces and its own orientation of the contact, which takes the strain. The learned potential PET-MAD chose each cell's endings and arrangement. Our DFT code then relaxed all but the semiconductor's middle in r²SCAN (PAW, 480 eV). A barrier joins r²SCAN's Fermi level to the bulk's HSE06 band edges through the electrostatic potential in that middle, with spin–orbit coupling in the valence edge. It is the named face's, and the interface energy is the mean of that face's and the opposite one's. The interface energy is against the bulk semiconductor and the strained contact, whose strain energy is the learned potential's, at the chemical potentials given, which are in the middle of any range that is left free, and against the pure element for any added atoms. That with no reservoir has each cell at the potentials that favour it least, of those that the two crystals allow. A relaxation has settled once its forces are under 0.12 eV/Å and the next step promises under 0.03 eV, or once they are under 0.35 eV/Å and two steps have gained under 0.03 eV.", "check_against_measurements": {"summary": "This method failed its comparison with measurements on such contacts. Against published electron barriers of 13 contacts on GaN and AlN, it was 1.16 eV off (root mean square), though studies of n-type and p-type layers differ by more than that among themselves. Within one study, the difference between two contacts was 1.00 eV off, which is worse than the 0.42 eV of predicting none. AlGaN₂, BN, most compounds and interface energies are unchecked. That comparison came before the search was made to favour stoichiometric faces, and a rerun of most of its cases was still worse than predicting none. The calculated gaps of GaN and AlN are 3.15 and 5.61 eV, against a measured 3.43 (Liu et al., MRS Proceedings) and 6.02 (Physical Review B 82, 075208, 2010). So these values are this method's, and aren't known to be a real contact's.", "properties": {}}, "notes": ["with one cell, the barrier is that of the arrangement found, and another search could give a different one", "on this polar face the barrier is rough, as the potential's slope in the semiconductor's middle is followed in a straight line to the face", "every interface is clean and at 0 K; the search lets the outer 3 to 4 Å of each crystal mix, which for a reactive metal can take up most or all of the contact, as that may be only 11 Å thick", "the search is short and can miss the lowest arrangement, and the barriers have no image lowering or band bending", "the k-mesh is shifted to leave out the zone's centre, so states at a band's very edge aren't sampled; a negative barrier means that the Fermi level lies in the band, and its size is rough", "VASP supplied the band edges' small steps from the k-mesh to the true extrema, and the spin–orbit shift", "in choosing the cells, any more or less N than a stoichiometric face has was priced at whichever end of the semiconductor's range of chemical potentials favours it least", "the search could add or remove outer atoms, so the element that meets the contact needn't be the one that usually ends this face"], "electron_barrier_eV": 2.68, "hole_barrier_eV": 2.93, "hse06_band_gap_eV": 5.61, "interface_energy_J_per_m2": 1.72, "interface_energy_with_no_reservoir_J_per_m2": 1.92, "values_are": "means over the cells", "cells_without_a_result": 0, "barrier_standard_error_eV": 0.27, "barrier_standard_error_is": "from the 0.27 eV by which such a contact's cells usually scatter", "chemical_potentials_against_the_elements_eV": {"Al": -1.63, "N": -1.63, "Zr": -0.72, "Ni": -0.36, "Ga": -0.72}, "cells": [{"contact_face": "(111)", "contact_strains_percent": [-4.2, -4.2], "area_angstrom2": 58.5, "formula": "Al63Ga16N63Ni28Zr16", "electron_barrier_eV": 2.68, "hole_barrier_eV": 2.93, "interface_energy_J_per_m2": 1.72, "rough_electron_barrier_at_the_opposite_face_eV": 2.55, "k_mesh": [4, 4, 1], "largest_force_eV_per_angstrom": 0.08, "relaxation_settled": true, "thickest_mixed_layer_angstrom": 0.0, "contact_atoms": 60, "contact_atoms_over_3.6_angstrom_from_the_semiconductors": 45, "structure_from_the_learned_potential": {"lattice_angstrom": [[-1.553, 8.069, 0.0], [-6.212, -5.38, 0.0], [-0.002, -1.78, 37.841]], "species": ["Ni", "Ni", "Ni", "Ni", "Ga", "Ga", "Ga", "Ga", "Ni", "Ni", "Ni", "Ni", "Zr", "Zr", "Zr", "Zr", "N", "N", "N", "N", "N", "N", "N", "Al", "Al", "Al", "Al", "Al", "Al", "Al", "N", "N", "N", "N", "N", "N", "N", "Al", "Al", "Al", "Al", "Al", "Al", "Al", "N", "N", "N", "N", "N", "N", "N", "Al", "Al", "Al", "Al", "Al", "Al", "Al", "N", "N", "N", "N", "N", "N", "N", "Al", "Al", "Al", "Al", "Al", "Al", "Al", "N", "N", "N", "N", "N", "N", "N", "Al", "Al", "Al", "Al", "Al", "Al", "Al", "N", "N", "N", "N", "N", "N", "N", "Al", "Al", "Al", "Al", "Al", "Al", "Al", "N", "N", "N", "N", "N", "N", "N", "Al", "Al", "Al", "Al", "Al", "Al", "Al", "N", "N", "N", "N", "N", "N", "N", "Al", "Al", "Al", "Al", "Al", "Al", "Al", "N", "N", "N", "N", "N", "N", "N", "Al", "Al", "Al", "Al", "Al", "Al", "Al", "Ga", "Ni", "Ni", "Ni", "Ga", "Ga", "Ga", "Ni", "Zr", "Zr", "Zr", "Zr", "Ni", "Ni", "Ni", "Ni", "Ga", "Ga", "Ga", "Ga", "Ni", "Ni", "Ni", "Ni", "Zr", "Zr", "Zr", "Zr", "Ni", "Ni", "Ni", "Ni", "Ga", "Ga", "Ga", "Ga", "Ni", "Ni", "Ni", "Ni", "Zr", "Zr", "Zr", "Zr"], "cartesian_positions_angstrom": [[-4.663, -2.701, -15.288], [-5.45, 1.339, -14.699], [-2.318, 4.032, -14.702], [-1.553, -0.028, -14.698], [-3.106, 1.783, -14.064], [-6.196, -0.927, -14.213], [-3.908, 5.812, -14.202], [-6.981, 3.15, -14.2], [-1.554, 6.264, -13.515], [-3.889, -0.495, -13.544], [-4.69, 3.597, -13.542], [-0.745, 2.246, -13.541], [-4.662, -2.699, -12.451], [-2.565, 3.909, -12.099], [-5.216, 1.19, -12.099], [-1.532, 0.252, -12.1], [-4.689, 2.608, -10.32], [-1.606, 2.754, -10.319], [-3.024, 0.01, -10.318], [-6.149, 0.092, -10.315], [-3.055, 5.275, -10.315], [-0.116, 0.004, -10.315], [-4.66, -2.693, -10.3], [-4.659, 4.425, -9.712], [-6.261, -3.562, -9.711], [-4.612, -0.873, -9.71], [-3.106, 1.79, -9.652], [-1.566, -1.014, -9.604], [-6.305, 1.858, -9.607], [-1.45, 4.528, -9.605], [-4.657, 4.469, -7.811], [-6.224, -3.584, -7.81], [-4.65, -0.89, -7.81], [-3.106, 1.792, -7.77], [-1.558, -0.929, -7.749], [-6.236, 1.812, -7.75], [-1.524, 4.493, -7.749], [-4.66, -2.691, -7.2], [-1.55, 2.689, -7.164], [-3.108, -0.005, -7.164], [-4.662, 2.692, -7.165], [-0.021, 0.013, -7.152], [-3.109, 5.353, -7.152], [-6.189, 0.01, -7.151], [-4.659, -2.691, -5.301], [-6.205, 0.001, -5.273], [-3.108, -0.002, -5.28], [-4.659, 2.69, -5.281], [-0.006, 0.004, -5.273], [-1.552, 2.688, -5.281], [-3.108, 5.371, -5.273], [-6.21, -3.584, -4.671], [-1.55, 4.481, -4.671], [-4.657, -0.901, -4.672], [-6.213, 1.796, -4.671], [-1.556, -0.9, -4.671], [-3.106, 1.792, -4.672], [-4.664, 4.482, -4.672], [-6.212, -3.586, -2.781], [-1.553, 4.483, -2.781], [-4.659, -0.897, -2.781], [-6.212, 1.793, -2.781], [-1.553, -0.897, -2.781], [-3.106, 1.793, -2.781], [-4.659, 4.483, -2.781], [-4.659, -2.69, -2.193], [-6.212, 0.0, -2.193], [-3.106, 0.0, -2.193], [-4.659, 2.69, -2.193], [0.0, 0.0, -2.193], [-1.553, 2.69, -2.193], [-3.106, 5.38, -2.193], [-4.659, -2.69, -0.294], [-6.212, 0.0, -0.294], [-3.106, 0.0, -0.294], [-4.659, 2.69, -0.294], [0.0, 0.0, -0.294], [-1.553, 2.69, -0.294], [-3.106, 5.38, -0.294], [-6.212, -3.586, 0.294], [-1.553, 4.483, 0.294], [-4.659, -0.897, 0.294], [-6.212, 1.793, 0.294], [-1.553, -0.897, 0.294], [-3.106, 1.793, 0.294], [-4.659, 4.483, 0.294], [-6.212, -3.586, 2.193], [-1.553, 4.483, 2.193], [-4.659, -0.897, 2.193], [-6.212, 1.793, 2.193], [-1.553, -0.897, 2.193], [-3.106, 1.793, 2.193], [-4.659, 4.483, 2.193], [-4.659, -2.69, 2.781], [-6.212, 0.0, 2.781], [-3.106, 0.0, 2.781], [-4.659, 2.69, 2.781], [0.0, 0.0, 2.781], [-1.553, 2.69, 2.781], [-3.106, 5.38, 2.781], [-4.659, -2.69, 4.692], [-6.214, 0.0, 4.687], [-3.106, 0.0, 4.69], [-4.659, 2.69, 4.692], [0.001, 0.0, 4.692], [-1.552, 2.691, 4.687], [-3.105, 5.379, 4.687], [-6.216, -3.584, 5.264], [-1.553, 4.483, 5.267], [-4.662, -0.894, 5.261], [-6.211, 1.789, 5.264], [-1.553, -0.9, 5.261], [-3.102, 1.795, 5.261], [-4.655, 4.486, 5.265], [-1.552, -0.9, 7.173], [-4.662, -0.893, 7.174], [-3.102, 1.796, 7.173], [-6.221, -3.581, 7.183], [-4.65, 4.49, 7.183], [-6.21, 1.784, 7.183], [-1.553, 4.484, 7.183], [-4.66, -2.686, 7.723], [-4.656, 2.691, 7.723], [-1.554, 8.069, 7.723], [-3.105, 0.002, 7.725], [-6.214, -0.011, 7.76], [-3.094, 5.386, 7.761], [-1.562, 2.699, 7.761], [-4.662, 2.71, 9.644], [-4.675, -2.702, 9.645], [-7.747, 2.683, 9.645], [-3.107, 0.002, 9.64], [-6.213, -0.03, 9.702], [-3.08, 5.396, 9.704], [-1.58, 2.706, 9.703], [-4.664, 4.508, 10.223], [-6.189, 1.785, 10.223], [-6.232, -3.603, 10.225], [-4.654, -0.926, 10.274], [-3.136, 1.805, 10.281], [-1.531, -0.874, 10.282], [-1.555, 4.484, 10.352], [-3.115, 0.001, 12.274], [-3.883, -2.275, 12.386], [-4.704, 1.805, 12.393], [-0.761, 0.477, 12.397], [-7.048, 1.283, 12.68], [-6.25, -2.61, 12.679], [-3.809, 4.026, 12.681], [-1.56, 4.486, 13.363], [-3.266, 6.426, 13.978], [-5.236, -0.386, 13.977], [-2.385, 2.037, 13.978], [-6.218, 3.59, 13.94], [-6.245, -2.644, 15.211], [-3.837, 4.04, 15.211], [-7.018, 1.302, 15.211], [-3.111, 0.002, 15.386], [-4.68, 1.815, 16.007], [-1.558, 4.485, 15.945], [-3.896, -2.263, 16.01], [-0.756, 0.453, 16.008], [-5.45, -0.446, 16.621], [-2.33, 2.251, 16.621], [-6.217, 3.589, 16.514], [-3.108, 6.27, 16.625], [-6.214, -2.693, 17.889], [-3.111, 0.004, 17.88], [-6.99, 1.354, 17.888], [-3.894, 4.033, 17.889], [-4.674, 1.808, 19.128], [-1.556, 4.485, 19.224], [-3.893, -2.257, 19.124], [-0.763, 0.454, 19.127], [-5.462, -0.452, 19.776], [-2.324, 2.266, 19.78], [-6.216, 3.59, 19.894], [-3.095, 6.26, 19.772], [-6.205, -2.703, 20.572], [-3.11, 0.003, 20.354], [-6.984, 1.366, 20.56], [-3.907, 4.035, 20.565], [-0.923, 0.415, 21.715], [-3.837, -2.101, 21.715], [-1.558, 4.489, 21.8], [-4.567, 1.685, 21.716]]}, "structure_relaxed_in_r2scan": {"lattice_angstrom": [[-1.553, 8.069, 0.0], [-6.212, -5.38, 0.0], [-0.003, -1.767, 37.751]], "species": ["Ni", "Ni", "Ni", "Ni", "Ga", "Ga", "Ga", "Ga", "Ni", "Ni", "Ni", "Ni", "Zr", "Zr", "Zr", "Zr", "N", "N", "N", "N", "N", "N", "N", "Al", "Al", "Al", "Al", "Al", "Al", "Al", "N", "N", "N", "N", "N", "N", "N", "Al", "Al", "Al", "Al", "Al", "Al", "Al", "N", "N", "N", "N", "N", "N", "N", "Al", "Al", "Al", "Al", "Al", "Al", "Al", "N", "N", "N", "N", "N", "N", "N", "Al", "Al", "Al", "Al", "Al", "Al", "Al", "N", "N", "N", "N", "N", "N", "N", "Al", "Al", "Al", "Al", "Al", "Al", "Al", "N", "N", "N", "N", "N", "N", "N", "Al", "Al", "Al", "Al", "Al", "Al", "Al", "N", "N", "N", "N", "N", "N", "N", "Al", "Al", "Al", "Al", "Al", "Al", "Al", "N", "N", "N", "N", "N", "N", "N", "Al", "Al", "Al", "Al", "Al", "Al", "Al", "N", "N", "N", "N", "N", "N", "N", "Al", "Al", "Al", "Al", "Al", "Al", "Al", "Ga", "Ni", "Ni", "Ni", "Ga", "Ga", "Ga", "Ni", "Zr", "Zr", "Zr", "Zr", "Ni", "Ni", "Ni", "Ni", "Ga", "Ga", "Ga", "Ga", "Ni", "Ni", "Ni", "Ni", "Zr", "Zr", "Zr", "Zr", "Ni", "Ni", "Ni", "Ni", "Ga", "Ga", "Ga", "Ga", "Ni", "Ni", "Ni", "Ni", "Zr", "Zr", "Zr", "Zr"], "cartesian_positions_angstrom": [[-4.655, -2.681, -15.236], [-5.452, 1.352, -14.688], [-2.313, 4.031, -14.699], [-1.555, -0.024, -14.681], [-3.105, 1.789, -14.072], [-6.194, -0.913, -14.216], [-3.9, 5.81, -14.217], [-6.986, 3.16, -14.219], [-1.552, 6.265, -13.468], [-3.878, -0.5, -13.512], [-4.692, 3.59, -13.516], [-0.745, 2.259, -13.514], [-4.66, -2.699, -12.424], [-2.557, 3.91, -12.101], [-5.204, 1.198, -12.097], [-1.544, 0.26, -12.095], [-4.69, 2.612, -10.275], [-1.606, 2.756, -10.275], [-3.023, 0.014, -10.274], [-6.148, 0.093, -10.277], [-3.056, 5.278, -10.279], [-0.114, 0.007, -10.276], [-4.658, -2.691, -10.279], [-4.654, 4.425, -9.712], [-6.264, -3.561, -9.713], [-4.611, -0.865, -9.713], [-3.106, 1.794, -9.641], [-1.564, -1.01, -9.603], [-6.304, 1.859, -9.605], [-1.45, 4.53, -9.604], [-4.656, 4.472, -7.788], [-6.224, -3.583, -7.788], [-4.648, -0.89, -7.788], [-3.105, 1.794, -7.741], [-1.557, -0.926, -7.728], [-6.236, 1.811, -7.73], [-1.525, 4.496, -7.729], [-4.66, -2.69, -7.206], [-1.548, 2.692, -7.169], [-3.107, -0.004, -7.17], [-4.663, 2.692, -7.17], [-0.02, 0.014, -7.157], [-3.108, 5.355, -7.157], [-6.188, 0.01, -7.159], [-4.658, -2.69, -5.291], [-6.205, 0.003, -5.263], [-3.108, -0.002, -5.269], [-4.659, 2.692, -5.27], [-0.006, 0.005, -5.262], [-1.551, 2.689, -5.269], [-3.108, 5.372, -5.262], [-6.21, -3.582, -4.681], [-1.549, 4.482, -4.681], [-4.657, -0.9, -4.68], [-6.212, 1.797, -4.681], [-1.556, -0.899, -4.681], [-3.106, 1.793, -4.683], [-4.663, 4.482, -4.68], [-6.212, -3.586, -2.781], [-1.553, 4.483, -2.781], [-4.659, -0.897, -2.781], [-6.212, 1.793, -2.781], [-1.553, -0.897, -2.781], [-3.106, 1.793, -2.781], [-4.659, 4.483, -2.781], [-4.659, -2.69, -2.193], [-6.212, 0.0, -2.193], [-3.106, 0.0, -2.193], [-4.659, 2.69, -2.193], [0.0, 0.0, -2.193], [-1.553, 2.69, -2.193], [-3.106, 5.38, -2.193], [-4.659, -2.69, -0.294], [-6.212, 0.0, -0.294], [-3.106, 0.0, -0.294], [-4.659, 2.69, -0.294], [0.0, 0.0, -0.294], [-1.553, 2.69, -0.294], [-3.106, 5.38, -0.294], [-6.212, -3.586, 0.294], [-1.553, 4.483, 0.294], [-4.659, -0.897, 0.294], [-6.212, 1.793, 0.294], [-1.553, -0.897, 0.294], [-3.106, 1.793, 0.294], [-4.659, 4.483, 0.294], [-6.212, -3.586, 2.193], [-1.553, 4.483, 2.193], [-4.659, -0.897, 2.193], [-6.212, 1.793, 2.193], [-1.553, -0.897, 2.193], [-3.106, 1.793, 2.193], [-4.659, 4.483, 2.193], [-4.659, -2.69, 2.781], [-6.212, 0.0, 2.781], [-3.106, 0.0, 2.781], [-4.659, 2.69, 2.781], [0.0, 0.0, 2.781], [-1.553, 2.69, 2.781], [-3.106, 5.38, 2.781], [-4.659, -2.69, 4.683], [-6.213, -0.002, 4.678], [-3.106, 0.0, 4.679], [-4.658, 2.689, 4.683], [-0.0, -0.001, 4.683], [-1.552, 2.691, 4.677], [-3.104, 5.379, 4.677], [-6.216, -3.585, 5.272], [-1.553, 4.482, 5.278], [-4.66, -0.894, 5.272], [-6.211, 1.788, 5.271], [-1.554, -0.9, 5.272], [-3.101, 1.794, 5.272], [-4.654, 4.486, 5.272], [-1.552, -0.902, 7.171], [-4.661, -0.894, 7.171], [-3.101, 1.794, 7.172], [-6.223, -3.582, 7.174], [-4.648, 4.492, 7.173], [-6.208, 1.779, 7.172], [-1.552, 4.482, 7.18], [-4.66, -2.69, 7.74], [-4.657, 2.692, 7.738], [-1.55, 8.066, 7.74], [-3.104, -0.001, 7.754], [-6.214, -0.015, 7.785], [-3.092, 5.383, 7.786], [-1.563, 2.699, 7.787], [-4.662, 2.713, 9.629], [-4.678, -2.707, 9.632], [-7.739, 2.677, 9.63], [-3.104, 0.0, 9.648], [-6.21, -0.033, 9.703], [-3.08, 5.396, 9.707], [-1.579, 2.702, 9.707], [-4.672, 4.51, 10.243], [-6.178, 1.785, 10.245], [-6.23, -3.616, 10.245], [-4.652, -0.935, 10.307], [-3.143, 1.807, 10.308], [-1.521, -0.873, 10.311], [-1.552, 4.483, 10.387], [-3.114, 0.005, 12.293], [-3.899, -2.269, 12.424], [-4.694, 1.811, 12.429], [-0.756, 0.457, 12.431], [-7.028, 1.27, 12.656], [-6.282, -2.618, 12.649], [-3.799, 4.049, 12.646], [-1.558, 4.492, 13.363], [-3.263, 6.44, 13.975], [-5.228, -0.422, 13.973], [-2.416, 2.056, 13.978], [-6.209, 3.614, 13.904], [-6.266, -2.636, 15.195], [-3.836, 4.063, 15.196], [-7.015, 1.287, 15.181], [-3.119, -0.002, 15.368], [-4.684, 1.809, 16.004], [-1.563, 4.492, 15.989], [-3.9, -2.254, 16.034], [-0.769, 0.453, 16.004], [-5.456, -0.448, 16.632], [-2.34, 2.251, 16.605], [-6.227, 3.582, 16.443], [-3.112, 6.271, 16.632], [-6.208, -2.715, 17.86], [-3.112, 0.016, 17.856], [-6.988, 1.39, 17.855], [-3.923, 4.027, 17.86], [-4.674, 1.805, 19.085], [-1.562, 4.49, 19.118], [-3.893, -2.233, 19.072], [-0.781, 0.455, 19.088], [-5.474, -0.445, 19.711], [-2.328, 2.28, 19.718], [-6.224, 3.591, 19.846], [-3.098, 6.26, 19.711], [-6.213, -2.696, 20.527], [-3.114, 0.012, 20.325], [-6.991, 1.361, 20.538], [-3.913, 4.044, 20.528], [-0.913, 0.429, 21.66], [-3.852, -2.092, 21.656], [-1.561, 4.501, 21.734], [-4.57, 1.714, 21.659]]}}], "notes_on_the_results": {"notes": ["the search could add or remove atoms at the chemical potentials given, as if from a reservoir, and the interface energy includes what that gained; had the two crystals been their only source, with pure elements left over, the same cells would give 1.92 J/m², or less if those elements reacted in turn"]}, "run_times": ["structure search with the learned potential PET-MAD (186 atoms): 1,018 s on 16 vCPUs (AMD EPYC).", "r²SCAN relaxation in our DFT code (186 atoms): 191 s on 16 vCPUs (AMD EPYC).", "r²SCAN single point in our DFT code (186 atoms): 1,776 s on 16 vCPUs (Intel Xeon)."]}